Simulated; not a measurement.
{"material": "amorphous Ge₀.₅Ta₀.₅O₁.₉₃N₀.₂₁ on GaN", "family": "amorphous insulators on GaN and silicon carbide", "design": {"channel": "GaN", "host": "Ta", "guest": "Ge", "share": 0.5, "nitrogen": 0.1}, "what": "one cell of amorphous Ge₀.₅Ta₀.₅O₁.₉₃N₀.₂₁", "formula": "Ta17Ge17N7O66", "method": "Quenched from the melt with the learned potential PET-MAD, which also gave the vibrations, and relaxed with its cell in r²SCAN (our DFT code). The gap with vibrations is from one snapshot, so its difference from the gap at rest is noisy. A gap is at Γ. It passes over one filled level for every 20 anions, and up to as many empty ones that are spread over fewer than ten atoms. The optical permittivity is from r²SCAN in VASP.", "check_against_measurements": {"summary": "Barriers for holes were compared with 18 photoemission values from three groups, mostly of simple oxides on GaN. A change of insulator within one group's values was 0.63 eV off, against 1.03 eV for predicting no change, but among the metal oxides alone it was hardly better than predicting no change. Barriers for electrons failed the same check (1.6 eV off, no better than no change), and oxynitrides, the interface's own dipole and the other properties are unchecked.", "properties": {"barrier for holes": {"bar": "missed, with an error in a change of 0.63 eV, where 0.5 was allowed and predicting no change gives 1.03", "least_change_taken_as_resolved": "0.65 eV"}}, "failed": {"barrier for electrons": "an error in a change of 1.63 eV, against a bar of 0.50 and 1.60 for predicting no change"}}, "known_limit": "Against 12 measured cases on GaN and SiC, ten of this method's conduction edges were within about 0.8 eV, as often high as low. MgO's was about 3 eV too low, and that of an oxide of Al and Ti 1.5 eV too high. So a change in the barrier for electrons between insulators was no better than predicting none.", "caveats": ["By our own rule, a cell is partly crystallised if its cations' strongest Bragg peak is over half a perfect crystal's. Glassy ones have 0.15 to 0.4 of it, and some lie between.", "The hybrid's gaps of these glasses can miss those of real films by about 2 eV either way. Silica's is 9.9 eV against a measured 8.9 (Afanas'ev and Stesmans, 2000), and MgO's barriers on GaN are 2.3 eV for holes and 0.1 for electrons, against a measured 1.2 and 2.8 (Supardan and colleagues, 2019)."], "quench_ps": 15.0, "partly_crystallised": false, "density_g_cm3": 5.312, "optical_permittivity_zz": 3.482, "gap_ev": {"r2scan": 3.755, "hse06": 4.707, "dielectric_dependent_pbe0": 5.786, "dielectric_dependent_pbe0_with_vibrations": 5.533}, "cations": {"Ge": {"anions_around": 4.059, "median_bond_angstrom": 1.759}, "Ta": {"anions_around": 5.294, "median_bond_angstrom": 1.932}}, "largest_force_left_ev_angstrom": 0.057, "structure_from_learned_potential": {"lattice_angstrom": [[11.934, 0.0, 0.0], [0.0, 11.934, 0.0], [0.0, 0.0, 11.934]], "sites_fractional": [["O", 0.1778, 0.8836, 0.9328], ["O", 0.5292, 0.9542, 0.4147], ["O", 0.7586, 0.0283, 0.3465], ["O", 0.6673, 0.6093, 0.6944], ["Ge", 0.1029, 0.7945, 0.6844], ["Ge", 0.3536, 0.4437, 0.919], ["Ge", 0.9395, 0.4023, 0.9516], ["Ta", 0.6353, 0.4247, 0.3496], ["Ge", 0.4712, 0.8256, 0.0887], ["Ta", 0.535, 0.1769, 0.1759], ["O", 0.6065, 0.3118, 0.4696], ["O", 0.3109, 0.9697, 0.512], ["O", 0.5087, 0.7127, 0.9955], ["O", 0.2265, 0.4826, 0.8527], ["O", 0.9708, 0.2856, 0.5904], ["O", 0.9703, 0.0843, 0.2679], ["O", 0.8099, 0.4326, 0.6574], ["Ta", 0.1711, 0.82, 0.0841], ["O", 0.9446, 0.7941, 0.7475], ["O", 0.4494, 0.5201, 0.8315], ["O", 0.3947, 0.4313, 0.4176], ["O", 0.6684, 0.8035, 0.416], ["O", 0.1578, 0.4728, 0.2176], ["Ge", 0.1077, 0.2465, 0.5676], ["O", 0.1619, 0.6829, 0.759], ["N", 0.4926, 0.4867, 0.6062], ["O", 0.1802, 0.3018, 0.6853], ["O", 0.3247, 0.8445, 0.0924], ["O", 0.2452, 0.5139, 0.6084], ["N", 0.5414, 0.7552, 0.202], ["O", 0.3985, 0.1594, 0.4119], ["O", 0.032, 0.4922, 0.7], ["Ta", 0.2219, 0.6163, 0.2515], ["Ta", 0.5165, 0.7892, 0.3563], ["Ta", 0.9112, 0.1353, 0.8957], ["O", 0.1344, 0.656, 0.06], ["O", 0.0716, 0.1086, 0.8751], ["N", 0.7621, 0.4141, 0.262], ["O", 0.0441, 0.3734, 0.0496], ["Ta", 0.176, 0.3386, 0.1289], ["O", 0.8809, 0.1452, 0.0446], ["Ge", 0.5336, 0.3428, 0.5903], ["O", 0.2956, 0.2957, 0.2407], ["O", 0.1596, 0.7617, 0.2377], ["O", 0.1164, 0.1018, 0.552], ["O", 0.3105, 0.0865, 0.9539], ["O", 0.8952, 0.9763, 0.8852], ["Ta", 0.3669, 0.5639, 0.5167], ["Ge", 0.8917, 0.8313, 0.8822], ["O", 0.6564, 0.9557, 0.7961], ["O", 0.9758, 0.7756, 0.9904], ["Ta", 0.5207, 0.5908, 0.1195], ["Ge", 0.3132, 0.2447, 0.7078], ["O", 0.3941, 0.2792, 0.5909], ["O", 0.4478, 0.0572, 0.223], ["Ta", 0.5087, 0.6074, 0.7188], ["Ta", 0.326, 0.2946, 0.3909], ["O", 0.681, 0.132, 0.1593], ["Ge", 0.7897, 0.4884, 0.1369], ["O", 0.2186, 0.0447, 0.3081], ["O", 0.813, 0.3965, 0.0233], ["Ta", 0.6121, 0.8396, 0.885], ["Ta", 0.8266, 0.0619, 0.1944], ["O", 0.1319, 0.1863, 0.1395], ["N", 0.937, 0.3038, 0.8374], ["O", 0.6724, 0.5649, 0.0845], ["Ta", 0.643, 0.1135, 0.7333], ["Ge", 0.9078, 0.787, 0.5829], ["O", 0.4875, 0.2271, 0.0337], ["O", 0.0991, 0.9519, 0.1286], ["Ge", 0.1056, 0.0672, 0.2185], ["O", 0.538, 0.2979, 0.2674], ["N", 0.1723, 0.9237, 0.7198], ["O", 0.5308, 0.7622, 0.7817], ["Ta", 0.3627, 0.0046, 0.365], ["Ge", 0.9906, 0.6319, 0.0295], ["O", 0.6013, 0.2628, 0.6941], ["Ge", 0.7563, 0.5534, 0.5921], ["Ge", 0.2227, 0.0195, 0.6147], ["Ge", 0.9388, 0.3789, 0.702], ["O", 0.7569, 0.7779, 0.907], ["O", 0.2529, 0.6065, 0.4015], ["O", 0.7803, 0.1457, 0.7991], ["O", 0.823, 0.9307, 0.1352], ["Ge", 0.1673, 0.5384, 0.7298], ["O", 0.6897, 0.5218, 0.4666], ["O", 0.1789, 0.2985, 0.4494], ["Ta", 0.6925, 0.9533, 0.464], ["O", 0.443, 0.4812, 0.0337], ["N", 0.2902, 0.0986, 0.7284], ["O", 0.547, 0.5252, 0.2624], ["O", 0.3546, 0.6208, 0.1795], ["Ge", 0.4218, 0.172, 0.9176], ["O", 0.2757, 0.3512, 0.0141], ["O", 0.907, 0.5854, 0.1404], ["O", 0.5162, 0.1078, 0.8308], ["O", 0.5374, 0.9266, 0.0028], ["O", 0.3695, 0.8521, 0.3238], ["O", 0.395, 0.6757, 0.6334], ["O", 0.6489, 0.0533, 0.5881], ["Ta", 0.1981, 0.0192, 0.8569], ["O", 0.9659, 0.5445, 0.915], ["O", 0.3788, 0.2963, 0.8364], ["O", 0.4682, 0.6638, 0.43], ["O", 0.813, 0.8959, 0.5544], ["O", 0.8545, 0.6543, 0.5603], ["N", 0.0506, 0.7959, 0.5461]]}, "structure_after_r2scan": {"lattice_angstrom": [[11.7, -0.138, 0.089], [-0.138, 11.992, 0.27], [0.089, 0.27, 12.185]], "sites_fractional": [["O", 0.1802, 0.8808, 0.9425], ["O", 0.5239, 0.9547, 0.4159], ["O", 0.7563, 0.0355, 0.3462], ["O", 0.675, 0.6221, 0.6705], ["Ge", 0.0949, 0.798, 0.6947], ["Ge", 0.3609, 0.4478, 0.9174], ["Ge", 0.9373, 0.3982, 0.9516], ["Ta", 0.6282, 0.4256, 0.3482], ["Ge", 0.4764, 0.8376, 0.0933], ["Ta", 0.525, 0.1853, 0.1821], ["O", 0.6106, 0.3088, 0.4678], ["O", 0.3005, 0.9642, 0.5204], ["O", 0.5018, 0.7253, 0.0017], ["O", 0.2355, 0.491, 0.8517], ["O", 0.9747, 0.2957, 0.5938], ["O", 0.9675, 0.09, 0.2561], ["O", 0.8099, 0.44, 0.6509], ["Ta", 0.1743, 0.8195, 0.0942], ["O", 0.9416, 0.79, 0.7505], ["O", 0.4721, 0.5045, 0.8298], ["O", 0.412, 0.4285, 0.4213], ["O", 0.6654, 0.8083, 0.4193], ["O", 0.1498, 0.4675, 0.2036], ["Ge", 0.1135, 0.2536, 0.5748], ["O", 0.165, 0.6858, 0.7586], ["N", 0.4985, 0.4811, 0.6051], ["O", 0.1843, 0.3003, 0.6926], ["O", 0.3279, 0.8574, 0.1055], ["O", 0.2457, 0.5148, 0.6125], ["N", 0.5429, 0.7625, 0.2042], ["O", 0.3882, 0.1535, 0.4176], ["O", 0.0315, 0.4975, 0.7051], ["Ta", 0.2154, 0.6037, 0.2527], ["Ta", 0.5153, 0.7922, 0.3557], ["Ta", 0.913, 0.1336, 0.8922], ["O", 0.1364, 0.6621, 0.059], ["O", 0.0758, 0.1117, 0.8805], ["N", 0.75, 0.4092, 0.2541], ["O", 0.0376, 0.3527, 0.0482], ["Ta", 0.1757, 0.3332, 0.124], ["O", 0.8727, 0.1421, 0.0363], ["Ge", 0.5395, 0.3393, 0.5879], ["O", 0.2872, 0.3016, 0.2458], ["O", 0.1526, 0.7477, 0.2419], ["O", 0.1164, 0.1092, 0.5637], ["O", 0.3167, 0.083, 0.9525], ["O", 0.8954, 0.9735, 0.8864], ["Ta", 0.371, 0.556, 0.5161], ["Ge", 0.8892, 0.8298, 0.8797], ["O", 0.6406, 0.9499, 0.786], ["O", 0.9661, 0.7707, 0.9887], ["Ta", 0.5169, 0.5985, 0.1202], ["Ge", 0.3183, 0.2412, 0.7128], ["O", 0.3984, 0.2732, 0.5926], ["O", 0.44, 0.0617, 0.2303], ["Ta", 0.5179, 0.6021, 0.7121], ["Ta", 0.3352, 0.2955, 0.3887], ["O", 0.6745, 0.1457, 0.1675], ["Ge", 0.7835, 0.4873, 0.1305], ["O", 0.2085, 0.0333, 0.3141], ["O", 0.8054, 0.4, 0.0194], ["Ta", 0.6029, 0.8341, 0.884], ["Ta", 0.8192, 0.0675, 0.1908], ["O", 0.1503, 0.1756, 0.1338], ["N", 0.9305, 0.3062, 0.8375], ["O", 0.6698, 0.5712, 0.0801], ["Ta", 0.6482, 0.1095, 0.7284], ["Ge", 0.913, 0.7913, 0.5656], ["O", 0.483, 0.2318, 0.0383], ["O", 0.0927, 0.944, 0.1354], ["Ge", 0.1055, 0.0606, 0.2158], ["O", 0.5159, 0.2998, 0.2773], ["N", 0.163, 0.9269, 0.7318], ["O", 0.5276, 0.7447, 0.7891], ["Ta", 0.3536, 0.9995, 0.3749], ["Ge", 0.9931, 0.6296, 0.0258], ["O", 0.6119, 0.2595, 0.6871], ["Ge", 0.7622, 0.5578, 0.5747], ["Ge", 0.2197, 0.0208, 0.6239], ["Ge", 0.9367, 0.3829, 0.7022], ["O", 0.7491, 0.7775, 0.9037], ["O", 0.2523, 0.5787, 0.3976], ["O", 0.7923, 0.1358, 0.7822], ["O", 0.8061, 0.9358, 0.142], ["Ge", 0.1697, 0.5438, 0.7322], ["O", 0.6947, 0.5225, 0.4548], ["O", 0.1901, 0.3057, 0.4574], ["Ta", 0.6893, 0.9582, 0.464], ["O", 0.4379, 0.4967, 0.0328], ["N", 0.2969, 0.0935, 0.732], ["O", 0.5448, 0.5293, 0.2592], ["O", 0.3503, 0.623, 0.1809], ["Ge", 0.4302, 0.1744, 0.9208], ["O", 0.2799, 0.3529, 0.012], ["O", 0.9075, 0.5781, 0.136], ["O", 0.5359, 0.1185, 0.844], ["O", 0.5426, 0.933, 0.998], ["O", 0.3636, 0.8499, 0.3326], ["O", 0.4048, 0.6678, 0.6268], ["O", 0.6492, 0.053, 0.5846], ["Ta", 0.1998, 0.0171, 0.8631], ["O", 0.9793, 0.5397, 0.918], ["O", 0.3815, 0.2932, 0.8366], ["O", 0.4671, 0.6611, 0.4257], ["O", 0.8152, 0.8972, 0.5475], ["O", 0.8654, 0.6585, 0.535], ["N", 0.0609, 0.8086, 0.5532]]}, "run_times": ["r²SCAN and HSE06 on the channel's crystal in our DFT code (4 atoms): 11 s on 16 vCPUs (Intel Xeon).", "melt, quench and vibrations of the glass with PET-MAD, 6 runs (107 atoms): 2,530 to 3,588 s each on 4 vCPUs (AMD EPYC).", "r²SCAN relaxation of the glass in our DFT code, 6 runs (107 atoms): 284 to 947 s each on 16 vCPUs (AMD EPYC, Intel Xeon).", "levels of the glass in our DFT code, once with HSE06 and twice with dielectric-dependent PBE0, 6 runs (107 atoms): 314 to 461 s each on 16 vCPUs (AMD EPYC, Intel Xeon).", "melt and quench of the insulator on the channel with PET-MAD, 10 runs (290 atoms): 833 to 2,041 s each on 16 vCPUs (AMD EPYC, Intel Xeon).", "r²SCAN relaxation of the stack in our DFT code, 10 runs (380 atoms): 496 to 804 s each on 16 vCPUs (AMD EPYC, Intel Xeon)."]}